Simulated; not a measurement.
{"material": "amorphous Hf₀.₈Ba₀.₂O₁.₈ on InP", "family": "amorphous insulators on silicon, germanium and other cubic channels", "design": {"channel": "InP", "host": "Hf", "guest": "Ba", "share": 0.2, "nitrogen": 0}, "what": "one cell of amorphous Hf₀.₈Ba₀.₂O₁.₈", "formula": "Ba7Hf28O63", "method": "Quenched from the melt with the learned potential PET-MAD, which also gave the vibrations, and relaxed with its cell in r²SCAN (our DFT code). The gap with vibrations is from one snapshot, so its difference from the gap at rest is noisy. A gap is at Γ. It passes over one filled level for every 20 anions, and up to as many empty ones that are spread over fewer than ten atoms. The optical permittivity is from r²SCAN in VASP.", "check_against_measurements": {"summary": "This method failed its check, against internal photoemission from one group on 12 channels and photoemission from seven groups on silicon. Between channels, a change in the insulator's conduction edge over the channel's valence edge was 0.68 eV off (root mean square), where 0.5 was allowed and predicting no change gives 0.70. A change of insulator was 0.69 eV off for electrons, against 0.64, and 0.87 for holes, against 0.92. Without silica, both were about twice as far off as predicting no change. Against internal photoemission, the conduction edges of insulators other than silica lay 0.5 eV too low on silicon, on average, and 0.5 eV too high on germanium. Barriers for holes were 0.7 eV too high on average, and Al₂O₃'s and HfO₂'s on silicon 0.9 to 2.3 eV too high. Nine of the alloy channels weren't compared, SiGe among them. The channel's gap, which the barrier for electrons subtracts, is unchecked, as are the density, the permittivity and the bonds.", "properties": {}}, "caveats": ["By our own rule, a cell is partly crystallised if its cations' strongest Bragg peak is over half a perfect crystal's. Glassy ones have 0.15 to 0.4 of it, and some lie between.", "The hybrid's gaps of these glasses can miss those of real films by about 2 eV either way. Silica's is 9.9 eV against a measured 8.9 (Afanas'ev and Stesmans, 2000)."], "quench_ps": 13.8, "partly_crystallised": false, "density_g_cm3": 7.869, "optical_permittivity_zz": 3.735, "gap_ev": {"r2scan": 4.612, "hse06": 5.602, "dielectric_dependent_pbe0": 6.509, "dielectric_dependent_pbe0_with_vibrations": 6.233}, "cations": {"Ba": {"anions_around": 6.0, "median_bond_angstrom": 2.742}, "Hf": {"anions_around": 6.071, "median_bond_angstrom": 2.095}}, "largest_force_left_ev_angstrom": 0.03, "structure_from_learned_potential": {"lattice_angstrom": [[11.391, 0.0, 0.0], [0.0, 11.391, 0.0], [0.0, 0.0, 11.391]], "sites_fractional": [["O", 0.6024, 0.6014, 0.0575], ["Hf", 0.4838, 0.1119, 0.6868], ["O", 0.0202, 0.1327, 0.3012], ["O", 0.8191, 0.2326, 0.4305], ["Hf", 0.5913, 0.5715, 0.2364], ["Hf", 0.9599, 0.0025, 0.8674], ["O", 0.6704, 0.8221, 0.6164], ["Hf", 0.321, 0.5943, 0.6122], ["O", 0.5347, 0.019, 0.8431], ["O", 0.4216, 0.3244, 0.9723], ["Hf", 0.8291, 0.8645, 0.5501], ["O", 0.4874, 0.7686, 0.9516], ["O", 0.9016, 0.7198, 0.4734], ["O", 0.0772, 0.7199, 0.1654], ["O", 0.273, 0.129, 0.3558], ["Hf", 0.4127, 0.3706, 0.1419], ["Hf", 0.1038, 0.1116, 0.4587], ["Hf", 0.8695, 0.6825, 0.863], ["O", 0.4454, 0.1989, 0.159], ["Hf", 0.3208, 0.0663, 0.1794], ["O", 0.949, 0.0062, 0.4833], ["O", 0.4825, 0.672, 0.6772], ["Hf", 0.6026, 0.921, 0.2804], ["Ba", 0.8834, 0.3354, 0.9822], ["O", 0.3168, 0.1968, 0.767], ["O", 0.7781, 0.9735, 0.9188], ["O", 0.9473, 0.1751, 0.8063], ["O", 0.6304, 0.9391, 0.0948], ["O", 0.7821, 0.5302, 0.834], ["Hf", 0.4185, 0.6118, 0.9748], ["O", 0.9959, 0.813, 0.8522], ["O", 0.419, 0.446, 0.6356], ["Ba", 0.2739, 0.7269, 0.2693], ["O", 0.8873, 0.968, 0.203], ["O", 0.397, 0.9649, 0.639], ["O", 0.265, 0.3802, 0.2248], ["O", 0.0869, 0.9317, 0.9993], ["O", 0.703, 0.5395, 0.6046], ["O", 0.6895, 0.7521, 0.8391], ["Hf", 0.5238, 0.7509, 0.5235], ["Hf", 0.1301, 0.4987, 0.8211], ["Hf", 0.8466, 0.3608, 0.3076], ["Ba", 0.3887, 0.3417, 0.4328], ["O", 0.4524, 0.1512, 0.5171], ["O", 0.9345, 0.4509, 0.4573], ["O", 0.3428, 0.7353, 0.5062], ["Hf", 0.6502, 0.7721, 0.0288], ["O", 0.4231, 0.9537, 0.2711], ["Hf", 0.3728, 0.0059, 0.4616], ["Hf", 0.1266, 0.2082, 0.769], ["O", 0.1201, 0.03, 0.7815], ["O", 0.374, 0.0452, 0.014], ["O", 0.5142, 0.5101, 0.8519], ["O", 0.1661, 0.1618, 0.1219], ["O", 0.6798, 0.0745, 0.2606], ["O", 0.9963, 0.4937, 0.6761], ["O", 0.1355, 0.2962, 0.4117], ["Hf", 0.6843, 0.9363, 0.7722], ["Ba", 0.7981, 0.2353, 0.6529], ["O", 0.753, 0.5043, 0.2674], ["O", 0.5382, 0.6382, 0.3932], ["O", 0.6667, 0.1894, 0.0057], ["Ba", 0.879, 0.7154, 0.2504], ["O", 0.404, 0.5619, 0.1433], ["O", 0.1912, 0.9434, 0.2126], ["O", 0.8562, 0.9544, 0.7063], ["O", 0.877, 0.7168, 0.6849], ["Ba", 0.1022, 0.8306, 0.6416], ["Hf", 0.391, 0.3678, 0.7924], ["O", 0.8263, 0.7359, 0.0256], ["O", 0.0207, 0.595, 0.9265], ["O", 0.989, 0.391, 0.2063], ["O", 0.2148, 0.5183, 0.4896], ["O", 0.2009, 0.9765, 0.5043], ["Hf", 0.6312, 0.5944, 0.7582], ["O", 0.2028, 0.3856, 0.6932], ["Hf", 0.5011, 0.1625, 0.9651], ["O", 0.7532, 0.916, 0.3984], ["Hf", 0.0493, 0.0212, 0.1449], ["O", 0.2621, 0.7149, 0.9857], ["O", 0.2949, 0.4978, 0.8866], ["O", 0.6442, 0.7556, 0.2186], ["O", 0.9331, 0.1009, 0.0221], ["O", 0.5317, 0.407, 0.2618], ["Hf", 0.8688, 0.5766, 0.5773], ["Hf", 0.0934, 0.4056, 0.545], ["Hf", 0.8398, 0.077, 0.3451], ["Hf", 0.7613, 0.0693, 0.0868], ["O", 0.0673, 0.22, 0.6006], ["Ba", 0.3262, 0.9063, 0.8566], ["O", 0.5236, 0.9047, 0.4456], ["O", 0.1999, 0.6447, 0.7223], ["O", 0.653, 0.0688, 0.6563], ["O", 0.5338, 0.253, 0.7911], ["Hf", 0.122, 0.2872, 0.2374], ["O", 0.8236, 0.2232, 0.197], ["Hf", 0.096, 0.7501, 0.0017], ["O", 0.0937, 0.3397, 0.8893]]}, "structure_after_r2scan": {"lattice_angstrom": [[11.183, 0.241, -0.244], [0.241, 11.068, -0.193], [-0.244, -0.193, 11.891]], "sites_fractional": [["O", 0.6108, 0.5848, 0.0662], ["Hf", 0.4862, 0.117, 0.6884], ["O", 0.0236, 0.1215, 0.3165], ["O", 0.8486, 0.2156, 0.4468], ["Hf", 0.5974, 0.5756, 0.2393], ["Hf", 0.9587, 0.0029, 0.8812], ["O", 0.653, 0.8317, 0.6095], ["Hf", 0.3202, 0.6173, 0.612], ["O", 0.531, 0.0181, 0.8338], ["O", 0.4301, 0.3429, 0.9742], ["Hf", 0.8109, 0.86, 0.5464], ["O", 0.4966, 0.7541, 0.9483], ["O", 0.8686, 0.7038, 0.4708], ["O", 0.0815, 0.697, 0.1566], ["O", 0.3034, 0.1294, 0.317], ["Hf", 0.4205, 0.3638, 0.1503], ["Hf", 0.0375, 0.1274, 0.486], ["Hf", 0.8721, 0.6818, 0.8416], ["O", 0.4304, 0.1822, 0.1321], ["Hf", 0.3181, 0.036, 0.1565], ["O", 0.927, 0.9846, 0.4863], ["O", 0.4742, 0.7098, 0.669], ["Hf", 0.5903, 0.9032, 0.2616], ["Ba", 0.9481, 0.3356, 0.0186], ["O", 0.3474, 0.1938, 0.803], ["O", 0.7801, 0.9758, 0.917], ["O", 0.9608, 0.1841, 0.8354], ["O", 0.6432, 0.9235, 0.0874], ["O", 0.7929, 0.534, 0.7655], ["Hf", 0.4301, 0.6008, 0.9823], ["O", 0.9981, 0.8112, 0.85], ["O", 0.4435, 0.4823, 0.6517], ["Ba", 0.2834, 0.7234, 0.265], ["O", 0.8796, 0.9587, 0.213], ["O", 0.4148, 0.9584, 0.611], ["O", 0.2851, 0.3773, 0.25], ["O", 0.0681, 0.929, 0.0131], ["O", 0.6803, 0.5321, 0.5764], ["O", 0.6887, 0.7497, 0.8271], ["Hf", 0.4951, 0.8013, 0.5171], ["Hf", 0.1416, 0.5073, 0.8124], ["Hf", 0.8611, 0.3524, 0.3244], ["Ba", 0.444, 0.3784, 0.4506], ["O", 0.4091, 0.1858, 0.5431], ["O", 0.9385, 0.4424, 0.4752], ["O", 0.3194, 0.7489, 0.5014], ["Hf", 0.6632, 0.7533, 0.0238], ["O", 0.4272, 0.8959, 0.1893], ["Hf", 0.3412, 0.0462, 0.4639], ["Hf", 0.1325, 0.2056, 0.7806], ["O", 0.1265, 0.0247, 0.7922], ["O", 0.3419, 0.0322, 0.9906], ["O", 0.5356, 0.5138, 0.8525], ["O", 0.151, 0.1626, 0.1308], ["O", 0.6552, 0.0686, 0.252], ["O", 0.0154, 0.509, 0.6764], ["O", 0.1479, 0.2699, 0.4456], ["Hf", 0.6888, 0.9345, 0.7728], ["Ba", 0.7901, 0.2472, 0.6844], ["O", 0.7631, 0.5, 0.2803], ["O", 0.5285, 0.6807, 0.3747], ["O", 0.6357, 0.1782, 0.0032], ["Ba", 0.8953, 0.7035, 0.2576], ["O", 0.4127, 0.5564, 0.1469], ["O", 0.1852, 0.9346, 0.2122], ["O", 0.857, 0.9612, 0.7112], ["O", 0.8758, 0.7291, 0.6728], ["Ba", 0.0866, 0.8492, 0.644], ["Hf", 0.4106, 0.3797, 0.7923], ["O", 0.8379, 0.7141, 0.0074], ["O", 0.0257, 0.5889, 0.9167], ["O", 0.0096, 0.3706, 0.244], ["O", 0.2288, 0.5094, 0.501], ["O", 0.1772, 0.0179, 0.5158], ["Hf", 0.6087, 0.5908, 0.7266], ["O", 0.2258, 0.3755, 0.699], ["Hf", 0.4627, 0.1555, 0.9598], ["O", 0.7245, 0.9139, 0.3987], ["Hf", 0.036, 0.0243, 0.1592], ["O", 0.2665, 0.7154, 0.9935], ["O", 0.3098, 0.5171, 0.8724], ["O", 0.6701, 0.7436, 0.2074], ["O", 0.9174, 0.1055, 0.0376], ["O", 0.5472, 0.3992, 0.2629], ["Hf", 0.8541, 0.5693, 0.5844], ["Hf", 0.1069, 0.4047, 0.5581], ["Hf", 0.8142, 0.0642, 0.341], ["Hf", 0.744, 0.073, 0.0869], ["O", 0.0427, 0.2361, 0.6306], ["Ba", 0.3385, 0.8761, 0.8362], ["O", 0.4731, 0.934, 0.4019], ["O", 0.2034, 0.6634, 0.7223], ["O", 0.6526, 0.0693, 0.6564], ["O", 0.5539, 0.2779, 0.7429], ["Hf", 0.1598, 0.2626, 0.275], ["O", 0.8114, 0.2134, 0.2204], ["Hf", 0.0949, 0.7442, 0.0052], ["O", 0.1213, 0.3483, 0.8895]]}, "run_times": ["r²SCAN and HSE06 on the channel's crystal in our DFT code (8 atoms): 28 s on 16 vCPUs (AMD EPYC).", "melt, quench and vibrations of the glass with PET-MAD, 6 runs (98 atoms): 853 to 956 s each on 4 vCPUs (Intel Xeon).", "r²SCAN relaxation of the glass in our DFT code, 6 runs (98 atoms): 169 to 1,075 s each on 16 vCPUs (AMD EPYC, Intel Xeon).", "levels of the glass in our DFT code, once with HSE06 and twice with dielectric-dependent PBE0, 6 runs (98 atoms): 490 to 875 s each on 16 vCPUs (AMD EPYC, Intel Xeon).", "melt and quench of the insulator on the channel with PET-MAD, 10 runs (240 atoms): 676 to 1,256 s each on 16 vCPUs (AMD EPYC, Intel Xeon).", "r²SCAN relaxation of the stack in our DFT code, 10 runs (240 atoms): 362 to 948 s each on 16 vCPUs (AMD EPYC, Intel Xeon)."]}